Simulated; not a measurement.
{"formula": "Al2TeSe2", "space_group": "I4_1md", "property": "spin–orbit splittings at the band edges", "method": {"name": "r²SCAN with spin–orbit coupling", "program": "dft", "known_error": "In our tests on 11 semiconductors with no atom heavier than tellurium, r²SCAN's split-off energies were typically 5% under the measured ones (in Carrier and Wei, arXiv:cond-mat/0403409), while its gaps are usually too narrow, and its spin splittings have had only one test against measurement (Sakano et al., arXiv:1205.3005)."}, "notes": ["The bands, and so the gap, were made self-consistent with spin–orbit coupling, with no atom moved.", "Coordinates of k are in the reciprocal axes of the conventional cell.", "The remaining notes are on the crystal's structure and ground state.", "The gap in r²SCAN+rVV10 is typically 20 to 30% too narrow, by our tests.", "With spin–orbit coupling a gap in r²SCAN+rVV10 is usually too narrow, so it needn't be nearer the real one than the gap without."], "values": {"r²SCAN_gap_without_the_coupling_eV": 2.92, "r²SCAN_gap_with_the_coupling_eV": 2.8, "valence_top_at": "Γ", "conduction_bottom_at": "zone-boundary point k = (0.5, 0, 0.5)", "valence_spin_splitting_meV": 0, "valence_spin_splitting_coefficient_α_eV_Å": "under 0.05", "conduction_spin_splitting_meV": 0, "conduction_spin_splitting_coefficient_α_eV_Å": 0.11}, "structure": {"cell": {"a": 7.27, "c": 10.669}, "sites": [["Al", "8b", 0, 0.2213, 0], ["Te", "4a", 0, 0, 0.6017], ["Se", "8b", 0, 0.25, 0.2249]], "relaxed_in": "r²SCAN+rVV10", "starting_structure": "a calculated one, made by putting other elements into a structure from the Materials Project or the Crystallography Open Database and relaxing it with the learned potential PET-OMat"}, "ground_state": {"method": "r²SCAN+rVV10", "program": "dft", "energy_above_hull_meV_per_atom": 0, "magnetic_order": "none"}, "notes_on_the_results": {"notes": ["Without the coupling, neither edge is a threefold level that lies clear of the other bands, so no split-off energy is given.", "Spins at the valence edge: the band's two branches lie within 1 meV of each other. Near Γ they have no splitting that is linear in k, or one with a coefficient under 0.05 eV Å. The fit gives about 0.027, which is too small to be resolved here.", "Spins at the conduction edge: the band's two branches lie within 1 meV of each other. Near the zone-boundary point k = (0.5, 0, 0.5) they part by 2αk, with a linear coefficient α of 0.11 eV Å roughly along [1 0 0], 0.07 along [0 1 0], and next to nothing at right angles to both. The spins circle round the point at right angles to k, in Rashba's pattern. Their component along any one axis makes up at most 69% of their squared length, with each direction of k weighted by its splitting squared. The points that are equivalent to it, or nearly, have other axes, and over them all the share is 46%. Rashba's pattern makes up 88% of the spins' squared length, with the same weights."]}, "run_times": {"this_property": ["r²SCAN single point, 2 runs (10 atoms): 10 s (75 k-points) and 13 s (5×5×5 k-mesh) on 4 vCPUs (AMD EPYC).", "r²SCAN single point with band energies, 2 runs (10 atoms, 75 k-points): 21 s (bands at 43 k-points) and 21 s (bands at 28 k-points) on 4 vCPUs (AMD EPYC).", "r²SCAN+SOC single point with band energies (10 atoms, 75 k-points, with a search for the band edges over many further k-points): 39 s on 16 vCPUs (AMD EPYC).", "Together these used 15 vCPU-minutes."]}}